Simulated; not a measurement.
{"formula": "Bi2O2Se", "space_group": "I4/mmm", "property": "cell", "units": {"volume": "Å³ per atom", "a": "Å", "c": "Å"}, "notes": ["A calculated cell leaves out zero-point and thermal expansion, unless its method names them.", "The starting structure is a calculated one from the Materials Project, with 5 atoms in the primitive cell.", "A method without structure_from relaxed the crystal itself. Its time sums all of its runs on this crystal, with any search of magnetic orders. A method with structure_from starts from that ground state, whose runs its time leaves out, and so does one with relaxed_again_from, which then relaxes the crystal by its own method. Runs on elements and free atoms, which many crystals share, are mostly left out too. Machines differ, so like runs' times can differ severalfold. K-points are counted before symmetry."], "calculated": {"the local density approximation": [{"method": "LDA", "program": "our DFT code", "values": {"volume": 17.76, "a": 3.842, "c": 12.03}, "vCPU_hours": 0.039, "longest_run": "Our DFT code, LDA relaxation (5 atoms, 400 k-points, 4 steps): 16 s on 4 vCPUs (Intel Xeon)"}], "GGAs": [{"method": "AM05", "program": "VASP 6.6.1", "values": {"volume": 18.33, "a": 3.878, "c": 12.189}}, {"method": "BLYP", "program": "our DFT code", "values": {"volume": 20.31, "a": 3.99, "c": 12.757}, "vCPU_hours": 0.036, "longest_run": "Our DFT code, BLYP relaxation (5 atoms, 243 k-points, 9 steps): 10 s on 4 vCPUs (AMD EPYC)"}, {"method": "PBE", "program": "VASP 6.6.1", "values": {"volume": 19.15, "a": 3.928, "c": 12.414}}, {"method": "PBE", "program": "our DFT code", "values": {"volume": 19.13, "a": 3.926, "c": 12.408}, "vCPU_hours": 0.033, "longest_run": "Our DFT code, PBE single point (5 atoms, 100 k-points, spin-polarised): 8 s on 4 vCPUs (Intel Xeon)"}, {"method": "PBEsol", "program": "our DFT code", "values": {"volume": 18.23, "a": 3.873, "c": 12.15}, "vCPU_hours": 0.027, "longest_run": "Our DFT code, PBEsol relaxation (5 atoms, 243 k-points, 7 steps): 7 s on 4 vCPUs (AMD EPYC)"}, {"method": "PBEsol", "program": "VASP 6.6.1", "values": {"volume": 18.25, "a": 3.875, "c": 12.158}}, {"method": "revPBE", "program": "our DFT code", "values": {"volume": 19.54, "a": 3.95, "c": 12.524}, "vCPU_hours": 0.033, "longest_run": "Our DFT code, revPBE relaxation (5 atoms, 243 k-points, 9 steps): 11 s on 4 vCPUs (AMD EPYC)"}, {"method": "RPBE", "program": "our DFT code", "values": {"volume": 19.71, "a": 3.96, "c": 12.571}, "vCPU_hours": 0.03, "longest_run": "Our DFT code, RPBE relaxation (5 atoms, 243 k-points, 9 steps): 11 s on 4 vCPUs (AMD EPYC)"}], "GGAs with dispersion forces": [{"method": "BEEF-vdW", "program": "VASP 6.6.1", "values": {"volume": 19.57, "a": 3.954, "c": 12.522}}, {"method": "optB86b-vdW", "program": "VASP 6.6.1", "values": {"volume": 18.67, "a": 3.902, "c": 12.261}}, {"method": "optB88-vdW", "program": "VASP 6.6.1", "values": {"volume": 19.02, "a": 3.922, "c": 12.368}}, {"method": "PBE+D3", "program": "our DFT code", "values": {"volume": 18.45, "a": 3.89, "c": 12.195}, "vCPU_hours": 0.026, "longest_run": "Our DFT code, PBE+D3 relaxation (5 atoms, 400 k-points, 4 steps): 7 s on 4 vCPUs (AMD EPYC)"}, {"method": "rev-vdW-DF2", "program": "VASP 6.6.1", "values": {"volume": 18.76, "a": 3.907, "c": 12.289}}, {"method": "revPBE+D3", "program": "our DFT code", "values": {"volume": 18.25, "a": 3.881, "c": 12.114}, "vCPU_hours": 0.039, "longest_run": "Our DFT code, revPBE+D3 single point (5 atoms, 100 k-points, spin-polarised): 10 s on 4 vCPUs (Intel Xeon)"}, {"method": "rVV10", "program": "VASP 6.6.1", "values": {"volume": 19.54, "a": 3.955, "c": 12.49}}, {"method": "vdW-DF-cx", "program": "VASP 6.6.1", "values": {"volume": 18.37, "a": 3.885, "c": 12.174}}, {"method": "vdW-DF2", "program": "VASP 6.6.1", "values": {"volume": 20.86, "a": 4.029, "c": 12.853}}, {"method": "vdW-DF3-opt2", "program": "VASP 6.6.1", "values": {"volume": 18.67, "a": 3.902, "c": 12.265}}], "meta-GGAs": [{"method": "LAK", "program": "VASP 6.6.1", "values": {"volume": 19.72, "a": 3.954, "c": 12.61}}, {"method": "MS2", "program": "VASP 6.6.1", "values": {"volume": 18.28, "a": 3.879, "c": 12.153}}, {"method": "revTPSS", "program": "VASP 6.6.1", "values": {"volume": 18.45, "a": 3.895, "c": 12.165}}, {"method": "r²SCAN", "program": "our DFT code", "values": {"volume": 18.62, "a": 3.893, "c": 12.287}, "vCPU_hours": 0.042, "longest_run": "Our DFT code, r²SCAN relaxation (5 atoms, 400 k-points, 2 steps): 12 s on 4 vCPUs (Intel Xeon)"}, {"method": "r²SCAN", "program": "VASP 6.6.1", "values": {"volume": 18.65, "a": 3.895, "c": 12.293}}, {"method": "r²SCAN+D3", "program": "our DFT code", "values": {"volume": 18.31, "a": 3.876, "c": 12.19}, "vCPU_hours": 0.049, "longest_run": "Our DFT code, r²SCAN+D3 relaxation (5 atoms, 243 k-points, 6 steps): 26 s on 4 vCPUs (Intel Xeon)"}, {"method": "r²SCAN+D4", "program": "our DFT code", "values": {"volume": 18.39, "a": 3.88, "c": 12.213}, "vCPU_hours": 0.046, "longest_run": "Our DFT code, r²SCAN+D4 single point with band energies (5 atoms, 243 k-points, bands at 129 k-points): 13 s on 4 vCPUs (Intel Xeon)"}, {"method": "r²SCAN+rVV10", "program": "our DFT code", "values": {"volume": 18.34, "a": 3.878, "c": 12.192}, "vCPU_hours": 0.15, "longest_run": "Our DFT code, r²SCAN+rVV10 relaxation (5 atoms, 400 k-points, 4 steps): 48 s on 4 vCPUs (Intel Xeon)"}, {"method": "SCAN", "program": "VASP 6.6.1", "values": {"volume": 18.57, "a": 3.889, "c": 12.28}}], "hybrid functionals": [{"method": "B3LYP", "program": "our DFT code", "values": {"volume": 19.43, "a": 3.933, "c": 12.561}, "vCPU_hours": 8.2, "longest_run": "Our DFT code, B3LYP single point with band energies (5 atoms, 147 k-points, bands at 5 k-points): 14 min on 16 vCPUs (Intel Xeon)"}, {"method": "HSE06", "program": "our DFT code", "values": {"volume": 18.39, "a": 3.876, "c": 12.243}, "vCPU_hours": 5.2, "longest_run": "Our DFT code, HSE06 relaxation (5 atoms, 147 k-points, 6 steps): 18 min on 16 vCPUs (Intel Xeon)"}, {"method": "HSE06", "program": "VASP 6.6.1", "values": {"volume": 18.39, "a": 3.876, "c": 12.238}}, {"method": "HSE06+D3", "program": "our DFT code", "values": {"volume": 17.59, "a": 3.832, "c": 11.981}, "vCPU_hours": 0.92, "longest_run": "Our DFT code, HSE06+D3 relaxation (5 atoms, 147 k-points, 7 steps): 1.7 min on 16 vCPUs (AMD EPYC)"}, {"method": "HSEsol", "program": "our DFT code", "values": {"volume": 17.85, "a": 3.844, "c": 12.084}, "vCPU_hours": 1.8, "longest_run": "Our DFT code, HSEsol single point with band energies (5 atoms, 147 k-points, bands at 5 k-points): 4.2 min on 16 vCPUs (AMD EPYC)"}, {"method": "PBE0", "program": "our DFT code", "values": {"volume": 18.39, "a": 3.876, "c": 12.243}, "vCPU_hours": 2.7, "longest_run": "Our DFT code, PBE0 relaxation (5 atoms, 147 k-points, 6 steps): 9.3 min on 16 vCPUs (Intel Xeon)"}, {"method": "r²SCAN0", "program": "our DFT code", "values": {"volume": 18.19, "a": 3.862, "c": 12.197}, "vCPU_hours": 0.86, "longest_run": "Our DFT code, r²SCAN0 relaxation (5 atoms, 147 k-points, 6 steps): 83 s on 16 vCPUs (AMD EPYC)"}, {"method": "r²SCANh", "program": "our DFT code", "values": {"volume": 18.44, "a": 3.88, "c": 12.248}, "vCPU_hours": 2.2, "longest_run": "Our DFT code, r²SCANh relaxation (5 atoms, 147 k-points, 6 steps): 6.9 min on 16 vCPUs (AMD EPYC)"}]}, "without_a_value": [{"methods": ["r²SCAN in ABINIT"]}, {"methods": ["r²SCAN-L in VASP"], "why": "Our set-up doesn't run it."}, {"methods": ["OFR2 in VASP"], "why": "Our set-up doesn't run it."}]}